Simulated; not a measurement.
{"formula": "RhSb2", "space_group": "P2_1/c", "property": "effective masses", "method": {"name": "HSE06 with spin–orbit coupling and without phonons, as the bare bands' conductivity masses, averaged over each edge's carriers at 300 K", "program": "dft"}, "notes": ["Coordinates of k are in the reciprocal axes of the conventional cell."], "caution": "Some of these results are doubtful; see the notes after them.", "values": {"electron_mass_mₑ": 0.42, "electron_mass_in_the_lightest_direction_mₑ": 0.21, "electron_mass_in_the_heaviest_direction_mₑ": 1.1, "electron_density_of_states_mass_mₑ": 0.57, "effective_density_of_conduction_states_at_300_K_per_cm3": 1.1e+19, "hole_mass_mₑ": 0.32, "hole_mass_in_the_lightest_direction_mₑ": 0.2, "hole_mass_in_the_heaviest_direction_mₑ": 0.69, "hole_density_of_states_mass_mₑ": 0.62, "effective_density_of_valence_states_at_300_K_per_cm3": 1.2e+19}, "structure": {"cell": {"a": 6.661, "b": 6.606, "c": 6.738, "beta": 116.21}, "sites": [["Rh", "4e", 0.2288, -0.0001, 0.2133], ["Sb", "4e", 0.1552, 0.1378, 0.8252], ["Sb", "4e", 0.349, 0.6357, 0.1274]], "relaxed_in": "r²SCAN", "starting_structure": "a measured one from the Crystallography Open Database"}, "ground_state": {"method": "r²SCAN", "program": "dft", "energy_above_hull_meV_per_atom": 0, "magnetic_order": "none"}, "notes_on_the_results": {"notes": ["Electrons at 300 K, from the DFT code's levels in HSE06, with spin–orbit coupling. The sums are on a k-mesh of 4,536 points, calculated only where there are carriers. HSE06's levels were found at 273 distinct points, and give a gap of 0.15 eV. Of the electrons, 90% lie in one valley at the zone-boundary point k = (0.5, 0, 0) and 9% in two valleys near k = (0.22, 0.5, 0.25), 0.09 eV further from the gap.", "Over all their valleys, the conductivity mass is 0.21 mₑ at 20° from c, 0.61 at 20° from the normal to the bc plane and 1.10 along b, with a harmonic mean of 0.42. The density-of-states mass is 0.57 mₑ, and so the complexity factor is 1.6, which is that mass over the conductivity mass's harmonic mean in all three directions, both unrounded, to the power 3/2. Among the calculated states within 0.1 eV of the edge and the valleys within 0.2 eV, the next band lies at least 0.04 eV higher at the same wavevector. At the centre of the edge's valley, the two are 1.26 eV apart.", "HSE06 can misplace one valley against another by 0.1 eV. The assured values, the least that such an error leaves, are 0.54 mₑ for the density-of-states mass and 1.5 for the complexity factor, with no valley beyond 0.2 eV moved towards the edge. Within such an error, in any valley, the conductivity mass is about 0.38 to 0.45 mₑ as the harmonic mean, 0.20 to 0.29 in the lightest direction and 0.66 to 1.12 in the heaviest.", "By our limits, HSE06 was made self-consistent on a thinned k-mesh here. In our tests such a mesh left light masses up to 7% off where the direct gap was under 0.8 eV.", "The least direct gap is only 0.28 eV. Light masses often go nearly as that gap, and then share HSE06's error in it. Their mean at 300 K can be well above the mass at the edge itself.", "Holes at 300 K, from the DFT code's levels in HSE06, with spin–orbit coupling. The sums are on a k-mesh of 8,424 points, calculated only where there are carriers. HSE06's levels were found at 180 distinct points, and give a gap of 0.15 eV. The holes lie in two valleys near k = (0.21, 0, 0.29). Another maximum is 0.14 eV further from the gap, in two valleys near k = (0.28, 0, −0.42).", "Over all their valleys, the conductivity mass is 0.20 mₑ at 5° from the normal to the ab plane, 0.33 along b and 0.69 at 5° from a, with a harmonic mean of 0.32. The density-of-states mass is 0.62 mₑ, and so the complexity factor is 2.8, which is that mass over the conductivity mass's harmonic mean in all three directions, both unrounded, to the power 3/2. Among the calculated states within 0.1 eV of the edge and the valleys within 0.2 eV, the next band lies at least 0.65 eV lower at the same wavevector. At the centre of the edge's valley, the two are 1.09 eV apart.", "HSE06 can misplace one valley against another by 0.1 eV. The assured values, the least that such an error leaves, are 0.62 mₑ for the density-of-states mass and 2.7 for the complexity factor, with no valley beyond 0.2 eV moved towards the edge. Within such an error, in any valley, the conductivity mass is about 0.31 to 0.32 mₑ as the harmonic mean, 0.20 to 0.21 in the lightest direction and 0.53 to 0.70 in the heaviest.", "The remaining notes are on the crystal's structure and ground state.", "In r²SCAN, a gap as narrow as this crystal's is often half the real one, or less."], "on_the_method": {"known_error": "We have no test on so narrow a gap, and in our tests on 15 crystals without moments and with gaps over 1 eV, HSE06's electron masses were typically 10% from the measured ones, while holes' are less sure."}}, "run_times": {"this_property": ["HSE06 single point with band energies, 3 runs (12 atoms, 64 k-points): from 39 s (bands at 5 k-points) to 50 s (bands at 7 k-points) on 16 vCPUs (AMD EPYC), summing to 2.2 min.", "r²SCAN single point with band energies, 4 runs (12 atoms, 3×3×3 k-mesh): from 18 s to 23 s (both of those: bands at 42 k-points) on 4 vCPUs (AMD EPYC), summing to 83 s.", "r²SCAN+SOC single point with band energies, 69 runs (12 atoms, 3×3×3 k-mesh): from 17 s (bands at 1 k-point) to 87 s (bands at 29 k-points) on 32 vCPUs (AMD EPYC), summing to 51 min.", "HSE06+SOC single point with band energies, 64 runs (12 atoms, 36 k-points): from 2.7 min to 3.8 min (both of those: bands at 8 k-points) on 32 vCPUs (AMD EPYC), summing to 3.5 h.", "Together these used 140 vCPU-hours."]}}